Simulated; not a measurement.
{"film": "amorphous In₂O₃", "defect": "an oxygen vacancy", "method": "Plane-wave PAW DFT in VASP 6.6.1, with the potentials In_d, Ga_d_GW, Zn, O and H, at 450 eV, in a periodic amorphous cell of about 72 metal atoms, made self-consistent at the one k-point (¼, ¼, ¼). Each run begins with a rough one in PBEsol, which in a charged cell gives a BRMIX warning, as it starts from neutral atoms. Every run is a single point at a structure that r²SCAN relaxed in our DFT code, in a cell that a learned potential had quenched. A defect's structure is a minimum from a search about one site. It needn't be the lowest there, nor its charge the stable one. The cell has one defect for about 100 O, and a uniform background cancels any charge. Its O are matched to the perfect film's by the least movement, which also names any vacant site, and a distance from the defect is from the nearest of that site and its H. The O K edge is the absorption of X-rays by one O's 1s electron, in the dipole approximation, as the mean of three polarisations. The cell is made self-consistent, without spin, with a whole 1s electron or half of one taken from that O and from the cell, in the meta-GGA r²SCAN or LAK. With that density held, the empty levels are found at four special k-points. A line's energy is its level, plus the cost in total energy of the whole hole in the same functional, plus one constant for each method, which puts crystalline ZnO's highest peak at 537.6 eV, the median of seven published spectra, which span 1.1 eV. Lines are Gaussians, 1 eV wide at half height, and there are no vibrations or excitations of a second electron. Everything is for 528 to 548 eV. The edge is where the cross-section first reaches 0.25 Mb, the mean energy is weighted by it, and a peak is a maximum that stands out by 3% of the highest. An initial-state shift is the depth of r²SCAN's 1s level with no hole, less the mean in the perfect cell. For that, the levels of the half of the atoms that lie furthest from the defect are aligned with the perfect cell's. The O is the hydroxyl's, or at a vacancy the one within 4 Å whose level the vacancy changes most, up or down. It's compared with the O at the same site of the perfect film. A film's spectrum would be the mean over all its O. The initial-state shifts aren't corrected for the charged defect's periodic images or background. In, Ga and Zn count as bonded to O within 2.65, 2.35 and 2.5 Å, and to H within 2.45, 2.2 and 2.25, and H to O within 1.3.", "film's_making": "The film is modelled by 7 cubic, periodic and stoichiometric cells of 180 atoms, with no surface and no hydrogen of their own. A learned potential cooled each from a melt, at 30 K/ps from 1,900 to 700 K, at no pressure. Most compositions were cooled more slowly, but those like this one then tend to crystallise. 5 more of this film's cells were dropped for beginning to crystallise. r²SCAN relaxed the cells to zero pressure, though a cube keeps a shear stress of about 1 GPa, and aged them: it put a vacancy (neutral, and +2) or a proton at each O, or a hydride beside each metal atom, relaxed, undid that and relaxed again, and kept any form that was over 0.04 eV lower with no O–O or metal–metal bond. A wider search can still find lower ones. A sputtered or ALD film isn't made so, and its structure may differ.", "known_errors": "At three sites in r²SCAN with a whole hole, a 3×3×3 mesh in place of the four k-points changed the cross-section by 1% on average, and moved the edge and peaks by at most 0.1 eV, though a faint peak can come or go. No larger cell was tried, and no second code has repeated a spectrum.", "lab_check": "Six measured peaks of crystalline β-Ga₂O₃, In₂O₃ and Mg(OH)₂ were compared with our nearest ones. On the scale that we had fixed beforehand, from the highest peaks of ZnO and MgO, r²SCAN's with a whole hole were 1.0 eV off on average, or 30% of the peaks' spacing, which misses our bar of 15%. That matched different peaks of MgO, so after seeing the spectra we set the scale here on ZnO alone. On it the miss is 0.5 eV (15%) with a whole hole in either functional, which is no fresh test. Half a hole does as well on the oxides, but gives no separate first peak in the hydroxide. The heights weren't checked, and we found no measured spectrum of a film like these or of a defect.", "series": "O K edges: oxygen vacancies in amorphous In₂O₃", "cell": {"name": "cell 3, site 75", "atoms_with_no_defect": "In72 O108", "side_Å": 13.46, "film's_density_g/cm³": 6.77}, "charge": "+2", "metals_about_the_vacant_site_in_the_perfect_film": "In4", "atoms_within_4_Å_of_the_defect_or_described_below,_by_their_numbers_in_this_cell,_xyz_in_Å": "the vacant site: 0.00 0.00 0.00; O 173: 0.37 -0.93 1.09; In 34: 1.65 0.72 1.25; In 50: -1.47 -0.33 1.77; In 6: 0.58 -2.16 -0.70; O 113: 2.33 -0.98 -0.70; O 88: -2.04 1.42 0.85; In 4: 1.67 0.54 -2.00; O 128: 0.24 -1.00 -2.58; O 131: 2.11 1.84 -0.38; O 97: 0.38 1.74 2.56; O 110: -1.64 1.56 -2.37; O 150: -1.15 -3.08 -0.40; In 57: -0.96 3.15 1.43; In 62: -3.18 1.39 -0.96; O 109: -3.10 -1.50 1.08; O 175: -3.13 -0.70 -2.00; In 58: -1.69 -0.25 -3.44; O 163: 3.36 -0.25 2.07", "about_this_form": ["The film doesn't go back once this defect is undone, so its changes include a lasting rearrangement."], "O": "atom 163", "is": "the most changed O within 4 Å", "neighbours_(and_how_many_O_each_metal_has)": "In at 2.07 Å (4 O), In at 2.13 Å (4 O), In at 2.26 Å (5 O), In at 2.29 Å (5 O)", "from_the_defect_Å": 3.95, "in_the_perfect_film": "In at 2.08 Å (5 O), In at 2.14 Å (5 O), In at 2.23 Å (5 O), In at 2.26 Å (6 O)", "moved_from_there_Å": 0.21, "initial-state_shift_in_r²SCAN_eV": 1.12, "of_which_the_change_from_the_perfect_film_eV": 0.65, "absorption_in_the_perfect_film": {"cross-section_in_Mb_at_every_0.5_eV_from_528_eV": {"r²SCAN, whole hole": "0.00 0.00 0.00 0.00 0.00 0.02 0.07 0.18 0.42 0.78 1.06 1.07 0.88 0.66 0.54 0.51 0.58 0.65 0.63 0.67 0.73 0.78 0.77 0.72 0.67 0.65 0.57 0.44 0.35 0.31 0.31 0.29 0.29 0.31 0.31 0.31 0.31 0.34 0.33 0.30 0.30", "r²SCAN, half a hole": "0.00 0.00 0.00 0.00 0.02 0.05 0.12 0.24 0.45 0.77 1.07 1.18 0.97 0.77 0.63 0.61 0.69 0.69 0.72 0.80 0.84 0.88 0.92 0.91 0.92 0.90 0.74 0.54 0.44 0.41 0.38 0.37 0.36 0.35 0.34 0.35 0.39 0.38 0.35 0.34 0.33", "LAK, whole hole": "0.00 0.00 0.00 0.00 0.01 0.02 0.07 0.19 0.44 0.78 1.03 1.02 0.84 0.65 0.54 0.51 0.57 0.61 0.61 0.65 0.70 0.75 0.74 0.68 0.63 0.61 0.55 0.44 0.35 0.32 0.31 0.29 0.29 0.31 0.31 0.31 0.32 0.33 0.32 0.30 0.29"}, "peaks_in_eV_(and_Mb)": {"r²SCAN, whole hole": "533.2 (1.10), 538.7 (0.78), 546.6 (0.34)", "r²SCAN, half a hole": "533.4 (1.19), 540.2 (0.93), 546.2 (0.40)", "LAK, whole hole": "533.2 (1.05), 538.7 (0.76), 546.6 (0.34)"}, "edge_eV": {"r²SCAN, whole hole": 531.68, "r²SCAN, half a hole": 531.53, "LAK, whole hole": 531.64}, "mean_energy_eV": {"r²SCAN, whole hole": 538.27, "r²SCAN, half a hole": 538.4, "LAK, whole hole": 538.27}}, "absorption_with_the_defect": {"cross-section_in_Mb_at_every_0.5_eV_from_528_eV": {"r²SCAN, whole hole": "0.00 0.00 0.00 0.00 0.00 0.01 0.06 0.16 0.42 0.88 1.22 1.21 0.99 0.73 0.57 0.57 0.53 0.50 0.56 0.67 0.81 0.84 0.71 0.59 0.50 0.45 0.44 0.42 0.36 0.29 0.27 0.28 0.29 0.29 0.27 0.28 0.32 0.35 0.35 0.34 0.33", "r²SCAN, half a hole": "0.00 0.00 0.00 0.00 0.01 0.03 0.09 0.23 0.49 0.85 1.17 1.29 1.15 0.91 0.80 0.69 0.59 0.60 0.69 0.84 0.97 0.97 0.89 0.75 0.68 0.65 0.61 0.52 0.40 0.35 0.35 0.35 0.34 0.31 0.30 0.34 0.37 0.38 0.37 0.36 0.36", "LAK, whole hole": "0.00 0.00 0.00 0.00 0.00 0.02 0.07 0.18 0.46 0.91 1.19 1.16 0.95 0.70 0.55 0.54 0.51 0.47 0.53 0.66 0.79 0.79 0.68 0.58 0.49 0.43 0.42 0.41 0.36 0.29 0.26 0.28 0.29 0.29 0.27 0.28 0.32 0.35 0.35 0.34 0.33"}, "peaks_in_eV_(and_Mb)": {"r²SCAN, whole hole": "533.2 (1.26), 538.3 (0.85)", "r²SCAN, half a hole": "533.5 (1.29), 538.2 (0.98)", "LAK, whole hole": "533.1 (1.21), 538.2 (0.81)"}, "edge_eV": {"r²SCAN, whole hole": 531.72, "r²SCAN, half a hole": 531.55, "LAK, whole hole": 531.67}, "mean_energy_eV": {"r²SCAN, whole hole": 538.06, "r²SCAN, half a hole": 538.14, "LAK, whole hole": 538.06}}, "change_from_the_perfect_film_eV": {"edge": {"r²SCAN, whole hole": 0.05, "r²SCAN, half a hole": 0.03, "LAK, whole hole": 0.03}, "mean energy": {"r²SCAN, whole hole": -0.2, "r²SCAN, half a hole": -0.26, "LAK, whole hole": -0.22}}, "run_times": ["r²SCAN ground state, with core levels and field gradients, in VASP, 2 runs (179 to 180 atoms): 461 to 607 s each on 16 vCPUs (Intel Xeon).", "r²SCAN single point with a core hole, and its absorption at that density, in VASP, 2 runs (179 to 180 atoms): 2,759 to 2,904 s each on 16 vCPUs (AMD EPYC).", "r²SCAN single point with half a core hole, and its absorption at that density, in VASP, 2 runs (179 to 180 atoms): 2,504 to 3,189 s each on 16 vCPUs (AMD EPYC).", "LAK single point with a core hole, and its absorption at that density, in VASP, 2 runs (179 to 180 atoms): 2,348 to 2,609 s each on 16 vCPUs (AMD EPYC).", "LAK ground state, with core levels and field gradients, in VASP, 2 runs (179 to 180 atoms): 656 to 860 s each on 16 vCPUs (AMD EPYC, Intel Xeon)."]}